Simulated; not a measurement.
{"formula": "ScNb6Sn5", "space_group": "R-3m", "property": "Mössbauer parameters", "of": {"nucleus": "119Sn"}, "method": {"name": "r²SCAN", "program": "dft", "known_error": "In our tests its isomer shifts missed 27 measured ones by 0.12 mm/s on average, and its splittings were typically a quarter off, and too large for tin(II)."}, "notes": ["The parameters are for atoms at rest. Velocities are for the γ ray of 23.87 keV. The splitting has the sign of eQVzz, for the excited level's tabulated quadrupole moment Q of −132 mb (Stone, IAEA, INDC(NDS)-0833, 2021). A site's number counts its element's sites in the structure's order.", "The isomer shift is against CaSnO₃ or SnO₂, from the density at the nucleus by a straight line that is fitted to the measured shifts of 27 sites. How well it ranks similar crystals hasn't been tested.", "Spin–orbit coupling is left out, which can move the gradients at and beside Sn. In our tests it moved some heavy elements' by next to nothing, and Bi's in Bi₂Se₃ by over half."], "structure": {"cell": {"a": 5.787, "c": 51.2}, "sites": [["Sc", "6c", 0, 0, 0.0899], ["Nb", "18h", 0.1617, 0.8383, 0.4739], ["Nb", "18h", 0.1663, 0.8337, 0.2863], ["Sn", "6c", 0, 0, 0.0314], ["Sn", "6c", 0, 0, 0.1464], ["Sn", "6c", 0, 0, 0.2397], ["Sn", "6c", 0, 0, 0.3333], ["Sn", "6c", 0, 0, 0.4264]], "relaxed_in": "r²SCAN", "starting_structure": "a guess, made by putting other elements into another crystal's structure, and relaxing or resizing it with learned potentials"}, "values": {"sites": {"Sn1": {"isomer_shift_mm_per_s": 1.73, "quadrupole_splitting_mm_per_s": -1.04, "Vzz_1e21_V_per_m2": 12.5, "asymmetry": 0, "Vzz_axis": "along c (along its bonds to Sc and Sn)"}, "Sn2": {"isomer_shift_mm_per_s": 1.52, "quadrupole_splitting_mm_per_s": -0.07, "Vzz_1e21_V_per_m2": 0.88, "asymmetry": 0, "Vzz_axis": "along c (towards a neighbouring Sc)"}, "Sn3": {"isomer_shift_mm_per_s": 1.75, "quadrupole_splitting_mm_per_s": 1.92, "Vzz_1e21_V_per_m2": -23.2, "asymmetry": 0, "Vzz_axis": "along c"}, "Sn4": {"isomer_shift_mm_per_s": 1.93, "quadrupole_splitting_mm_per_s": 2.14, "Vzz_1e21_V_per_m2": -25.8, "asymmetry": 0, "Vzz_axis": "along c"}, "Sn5": {"isomer_shift_mm_per_s": 1.74, "quadrupole_splitting_mm_per_s": 1.88, "Vzz_1e21_V_per_m2": -22.7, "asymmetry": 0, "Vzz_axis": "along c"}}, "mean_isomer_shift_mm_per_s": 1.74}, "ground_state": {"method": "r²SCAN", "program": "dft", "energy_above_hull_meV_per_atom": 0, "magnetic_order": "none"}, "notes_on_the_results": {"notes": ["By Löwdin's projections, Sn3's valence shell holds 1.34 s and 2.98 p electrons, of which the p orbital along the axis of Vzz holds 1.12 electrons, and the two across it 0.93 each on average; Sn4's valence shell holds 1.35 s and 2.69 p electrons, of which the p orbital along the axis of Vzz holds 1.07 electrons, and the two across it 0.81 each on average; Sn5's valence shell holds 1.31 s and 2.96 p electrons, of which the p orbital along the axis of Vzz holds 1.09 electrons, and the two across it 0.93 each on average. These counts move charge from anions to cations, so they compare only between sites with like neighbours, and to about 0.03 electron. In our tests such counts followed large changes of a gradient, but not always those of about 10%. In a few test crystals an s electron was worth about +3.6 mm/s of shift, and a p electron −0.4."]}, "run_times": {"this_property": ["r²SCAN single point with electric field gradients, 2 runs (24 atoms): 20 s (196 k-points) and 28 s (432 k-points) on 16 vCPUs (Intel Xeon).", "r²SCAN single point (24 atoms, 196 k-points): 43 s on 16 vCPUs (Intel Xeon).", "Together these used 24 vCPU-minutes."]}}